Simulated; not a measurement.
{"series": "exchange with a surface group, as the crystal changes (reaction: H₂(g) + CH₃* → H* + CH₄(g); face: (001)-β2(2×4); cover of the other sites: none; site: a threefold atom at the trench's edge and the dimer atom that it bears; other atom's group: H)", "what_changes": "the crystal", "about": "These values are gathered from the members' own records, and the series may have further members that aren't given here. A pair of members is compared in the methods that have both. The methods disagree on it if two put it in opposite orders, each by more than any stated margin, and it's otherwise too close to tell if one is within that margin. Signs are counted likewise. A percentage is null where the mean size is within the margin. Agreement between methods doesn't show that they're right.", "quantities": [{"quantity": "the barrier from the lowest earlier minimum on the surface to the saddle, in eV", "methods_and_checks": ["Plane-wave PAW DFT on slabs in the DFT code, with no zero-point terms. A learned potential proposed the structures, r²SCAN+rVV10 converged them, and any other method is a single point on those. This sort of step hasn't been checked against measurements. Where 17 of our saddles' energies from the gas were set against experiments, mostly for small molecules on silicon and metals, r²SCAN+rVV10 was off by 0.38 eV on average (70% of their mean size), and too low in 16. On the same structures the error was 0.30 eV (55%) in rev-vdW-DF2, 0.28 eV (51%) in RPBE. RPBE has no dispersion term, so can put a state that dispersion binds, as it does a large adsorbed molecule, far too high. The methods' agreement is therefore also counted without it."], "members": [{"member": "GaAs, at a surface Ga atom at the trench's edge", "r²SCAN+rVV10": 1.44, "HSE06-D3(BJ)": 1.5, "rev-vdW-DF2": 1.46, "RPBE": 1.6, "ωB97M-V": 1.75}, {"member": "InAs, at a surface In atom at the trench's edge", "r²SCAN+rVV10": 1.34, "HSE06-D3(BJ)": 1.43, "rev-vdW-DF2": 1.37, "RPBE": 1.52}], "agreement": {"margin": 0.03, "all methods but RPBE": {"on_each_member's_sign": {"agree": 2, "disagree": 0}, "on_each_pair's_order": {"agree": 1, "disagree": 0}}, "all methods": {"on_each_member's_sign": {"agree": 2, "disagree": 0}, "on_each_pair's_order": {"agree": 1, "disagree": 0}}, "HSE06-D3(BJ) against r²SCAN+rVV10": {"on_each_member's_sign": {"agree": 2, "disagree": 0}, "on_each_pair's_order": {"agree": 1, "disagree": 0}, "mean_difference": 0.075, "mean_absolute_difference_as_percent_of_the_mean_size": 5.4, "mean_absolute_difference_in_changes_between_members_as_percent_of_their_mean_size": 30.0}, "rev-vdW-DF2 against r²SCAN+rVV10": {"on_each_member's_sign": {"agree": 2, "disagree": 0}, "on_each_pair's_order": {"agree": 1, "disagree": 0}, "mean_difference": 0.025, "mean_absolute_difference_as_percent_of_the_mean_size": 1.8, "mean_absolute_difference_in_changes_between_members_as_percent_of_their_mean_size": 10.0}, "RPBE against r²SCAN+rVV10": {"on_each_member's_sign": {"agree": 2, "disagree": 0}, "on_each_pair's_order": {"agree": 1, "disagree": 0}, "mean_difference": 0.17, "mean_absolute_difference_as_percent_of_the_mean_size": 12.2, "mean_absolute_difference_in_changes_between_members_as_percent_of_their_mean_size": 20.0}}}, {"quantity": "the largest rise on the whole way from the reactants to the products, any desorption included, in eV", "methods_and_checks": ["Plane-wave PAW DFT on slabs in the DFT code, with no zero-point terms. A learned potential proposed the structures, r²SCAN+rVV10 converged them, and any other method is a single point on those. This sort of step hasn't been checked against measurements. Where 17 of our saddles' energies from the gas were set against experiments, mostly for small molecules on silicon and metals, r²SCAN+rVV10 was off by 0.38 eV on average (70% of their mean size), and too low in 16. On the same structures the error was 0.30 eV (55%) in rev-vdW-DF2, 0.28 eV (51%) in RPBE. RPBE has no dispersion term, so can put a state that dispersion binds, as it does a large adsorbed molecule, far too high. The methods' agreement is therefore also counted without it."], "members": [{"member": "GaAs, at a surface Ga atom at the trench's edge", "r²SCAN+rVV10": 1.44, "HSE06-D3(BJ)": 1.5, "rev-vdW-DF2": 1.46, "RPBE": 1.67, "ωB97M-V": 1.75}, {"member": "InAs, at a surface In atom at the trench's edge", "r²SCAN+rVV10": 1.34, "HSE06-D3(BJ)": 1.43, "rev-vdW-DF2": 1.37, "RPBE": 1.58}], "agreement": {"margin": 0.03, "all methods but RPBE": {"on_each_member's_sign": {"agree": 2, "disagree": 0}, "on_each_pair's_order": {"agree": 1, "disagree": 0}}, "all methods": {"on_each_member's_sign": {"agree": 2, "disagree": 0}, "on_each_pair's_order": {"agree": 1, "disagree": 0}}, "HSE06-D3(BJ) against r²SCAN+rVV10": {"on_each_member's_sign": {"agree": 2, "disagree": 0}, "on_each_pair's_order": {"agree": 1, "disagree": 0}, "mean_difference": 0.075, "mean_absolute_difference_as_percent_of_the_mean_size": 5.4, "mean_absolute_difference_in_changes_between_members_as_percent_of_their_mean_size": 30.0}, "rev-vdW-DF2 against r²SCAN+rVV10": {"on_each_member's_sign": {"agree": 2, "disagree": 0}, "on_each_pair's_order": {"agree": 1, "disagree": 0}, "mean_difference": 0.025, "mean_absolute_difference_as_percent_of_the_mean_size": 1.8, "mean_absolute_difference_in_changes_between_members_as_percent_of_their_mean_size": 10.0}, "RPBE against r²SCAN+rVV10": {"on_each_member's_sign": {"agree": 2, "disagree": 0}, "on_each_pair's_order": {"agree": 1, "disagree": 0}, "mean_difference": 0.235, "mean_absolute_difference_as_percent_of_the_mean_size": 16.9, "mean_absolute_difference_in_changes_between_members_as_percent_of_their_mean_size": 10.0}}}, {"quantity": "the saddle's energy from the gas, in eV", "methods_and_checks": ["Plane-wave PAW DFT on slabs in the DFT code, with no zero-point terms. A learned potential proposed the structures, r²SCAN+rVV10 converged them, and any other method is a single point on those. This sort of step hasn't been checked against measurements. Where 17 of our saddles' energies from the gas were set against experiments, mostly for small molecules on silicon and metals, r²SCAN+rVV10 was off by 0.38 eV on average (70% of their mean size), and too low in 16. On the same structures the error was 0.30 eV (55%) in rev-vdW-DF2, 0.28 eV (51%) in RPBE. RPBE has no dispersion term, so can put a state that dispersion binds, as it does a large adsorbed molecule, far too high. The methods' agreement is therefore also counted without it."], "members": [{"member": "GaAs, at a surface Ga atom at the trench's edge", "r²SCAN+rVV10": 1.35, "HSE06-D3(BJ)": 1.37, "rev-vdW-DF2": 1.4, "RPBE": 1.67, "ωB97M-V": 1.62}, {"member": "InAs, at a surface In atom at the trench's edge", "r²SCAN+rVV10": 1.25, "HSE06-D3(BJ)": 1.3, "rev-vdW-DF2": 1.3, "RPBE": 1.58}], "agreement": {"margin": 0.03, "all methods but RPBE": {"on_each_member's_sign": {"agree": 2, "disagree": 0}, "on_each_pair's_order": {"agree": 1, "disagree": 0}}, "all methods": {"on_each_member's_sign": {"agree": 2, "disagree": 0}, "on_each_pair's_order": {"agree": 1, "disagree": 0}}, "HSE06-D3(BJ) against r²SCAN+rVV10": {"on_each_member's_sign": {"agree": 2, "disagree": 0}, "on_each_pair's_order": {"agree": 1, "disagree": 0}, "mean_difference": 0.035, "mean_absolute_difference_as_percent_of_the_mean_size": 2.7, "mean_absolute_difference_in_changes_between_members_as_percent_of_their_mean_size": 30.0}, "rev-vdW-DF2 against r²SCAN+rVV10": {"on_each_member's_sign": {"agree": 2, "disagree": 0}, "on_each_pair's_order": {"agree": 1, "disagree": 0}, "mean_difference": 0.05, "mean_absolute_difference_as_percent_of_the_mean_size": 3.8, "mean_absolute_difference_in_changes_between_members_as_percent_of_their_mean_size": 0.0}, "RPBE against r²SCAN+rVV10": {"on_each_member's_sign": {"agree": 2, "disagree": 0}, "on_each_pair's_order": {"agree": 1, "disagree": 0}, "mean_difference": 0.325, "mean_absolute_difference_as_percent_of_the_mean_size": 25.0, "mean_absolute_difference_in_changes_between_members_as_percent_of_their_mean_size": 10.0}}}, {"quantity": "the adsorption energy, in eV", "methods_and_checks": ["Plane-wave PAW DFT on slabs in the DFT code, with no zero-point terms. A learned potential proposed the structures, r²SCAN+rVV10 converged them, and any other method is a single point on those. This sort of step hasn't been checked against measurements. Where 17 of our saddles' energies from the gas were set against experiments, mostly for small molecules on silicon and metals, r²SCAN+rVV10 was off by 0.38 eV on average (70% of their mean size), and too low in 16. On the same structures the error was 0.30 eV (55%) in rev-vdW-DF2, 0.28 eV (51%) in RPBE. RPBE has no dispersion term, so can put a state that dispersion binds, as it does a large adsorbed molecule, far too high. The methods' agreement is therefore also counted without it."], "members": [{"member": "GaAs, at a surface Ga atom at the trench's edge", "r²SCAN+rVV10": -0.09, "HSE06-D3(BJ)": -0.12, "rev-vdW-DF2": -0.06, "RPBE": 0.07, "ωB97M-V": -0.13}, {"member": "InAs, at a surface In atom at the trench's edge", "r²SCAN+rVV10": -0.09, "HSE06-D3(BJ)": -0.12, "rev-vdW-DF2": -0.06, "RPBE": 0.06}], "agreement": {"margin": 0.03, "all methods but RPBE": {"on_each_member's_sign": {"agree": 2, "disagree": 0}, "on_each_pair's_order": {"agree": 0, "disagree": 0, "too_close_to_tell": 1}}, "all methods": {"on_each_member's_sign": {"agree": 0, "disagree": 2}, "on_each_pair's_order": {"agree": 0, "disagree": 0, "too_close_to_tell": 1}}, "HSE06-D3(BJ) against r²SCAN+rVV10": {"on_each_member's_sign": {"agree": 2, "disagree": 0}, "on_each_pair's_order": {"agree": 0, "disagree": 0, "too_close_to_tell": 1}, "mean_difference": -0.03, "mean_absolute_difference_as_percent_of_the_mean_size": 33.3, "mean_absolute_difference_in_changes_between_members_as_percent_of_their_mean_size": null}, "rev-vdW-DF2 against r²SCAN+rVV10": {"on_each_member's_sign": {"agree": 2, "disagree": 0}, "on_each_pair's_order": {"agree": 0, "disagree": 0, "too_close_to_tell": 1}, "mean_difference": 0.03, "mean_absolute_difference_as_percent_of_the_mean_size": 33.3, "mean_absolute_difference_in_changes_between_members_as_percent_of_their_mean_size": null}, "RPBE against r²SCAN+rVV10": {"on_each_member's_sign": {"agree": 0, "disagree": 2}, "on_each_pair's_order": {"agree": 0, "disagree": 0, "too_close_to_tell": 1}, "mean_difference": 0.155, "mean_absolute_difference_as_percent_of_the_mean_size": 172.2, "mean_absolute_difference_in_changes_between_members_as_percent_of_their_mean_size": null}}}, {"quantity": "the reaction energy, in eV", "methods_and_checks": ["Plane-wave PAW DFT on slabs in the DFT code, with no zero-point terms. A learned potential proposed the structures, r²SCAN+rVV10 converged them, and any other method is a single point on those. This sort of step hasn't been checked against measurements. Where 17 of our saddles' energies from the gas were set against experiments, mostly for small molecules on silicon and metals, r²SCAN+rVV10 was off by 0.38 eV on average (70% of their mean size), and too low in 16. On the same structures the error was 0.30 eV (55%) in rev-vdW-DF2, 0.28 eV (51%) in RPBE. RPBE has no dispersion term, so can put a state that dispersion binds, as it does a large adsorbed molecule, far too high. The methods' agreement is therefore also counted without it."], "members": [{"member": "GaAs, at a surface Ga atom at the trench's edge", "r²SCAN+rVV10": -0.27, "HSE06-D3(BJ)": -0.27, "rev-vdW-DF2": -0.24, "RPBE": -0.44, "ωB97M-V": -0.28}, {"member": "InAs, at a surface In atom at the trench's edge", "r²SCAN+rVV10": -0.37, "HSE06-D3(BJ)": -0.37, "rev-vdW-DF2": -0.33, "RPBE": -0.48}], "agreement": {"margin": 0.03, "all methods but RPBE": {"on_each_member's_sign": {"agree": 2, "disagree": 0}, "on_each_pair's_order": {"agree": 1, "disagree": 0}}, "all methods": {"on_each_member's_sign": {"agree": 2, "disagree": 0}, "on_each_pair's_order": {"agree": 1, "disagree": 0}}, "HSE06-D3(BJ) against r²SCAN+rVV10": {"on_each_member's_sign": {"agree": 2, "disagree": 0}, "on_each_pair's_order": {"agree": 1, "disagree": 0}, "mean_difference": 0.0, "mean_absolute_difference_as_percent_of_the_mean_size": 0.0, "mean_absolute_difference_in_changes_between_members_as_percent_of_their_mean_size": 0.0}, "rev-vdW-DF2 against r²SCAN+rVV10": {"on_each_member's_sign": {"agree": 2, "disagree": 0}, "on_each_pair's_order": {"agree": 1, "disagree": 0}, "mean_difference": 0.035, "mean_absolute_difference_as_percent_of_the_mean_size": 10.9, "mean_absolute_difference_in_changes_between_members_as_percent_of_their_mean_size": 10.0}, "RPBE against r²SCAN+rVV10": {"on_each_member's_sign": {"agree": 2, "disagree": 0}, "on_each_pair's_order": {"agree": 1, "disagree": 0}, "mean_difference": -0.14, "mean_absolute_difference_as_percent_of_the_mean_size": 43.7, "mean_absolute_difference_in_changes_between_members_as_percent_of_their_mean_size": 60.0}}}]}